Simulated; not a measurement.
{"material": "amorphous SiO₂/largely crystalline HfO₂ with an oxide layer of 75% Y and 25% Rb", "family": "dipole layers between amorphous silica and largely crystalline hafnia", "design": {"dopant": "Y", "codopant": "Rb", "share": 25}, "added_cations_1e14_per_cm2": {"Rb": 1.81, "Y": 5.44}, "method": "Learned potentials made this structure. NEP89 quenched the two films, and PET-MAD relaxed them, and then, with every mass set to 25 u, melted the middle of the stack at 5000 K, held it at 3200 K for 4.5 ps, cooled it to 1400 K in 9 ps and then to 100 K, and relaxed it. r²SCAN at 500 eV (PAW, Γ point, dipole correction) then relaxed it for up to 12 steps, towards 0.12 eV/Å. Atoms tagged 0 stayed where the potentials put them, and those tagged 2 moved as one body. The undoped stacks' and crystalline oxides' values were calculated beforehand in the DFT code, with the same PAW files. A threshold shift is the vacuum step of a blank, which is the same stack with a layer of HfO₂, less this stack's.", "check_against_measurements": "This method missed its check: for six elements, differences between mean shifts were 0.32 V off, where 0.25 was allowed and predicting no change gives 0.44. That supports a large change's direction, and not its size. The other quantities are unchecked. No measured shift was compared for Rb. Measured with Y alone, in other stacks: −0.14 V for 0.1 nm of its oxide, and −0.22 V for 0.7 nm (Zheng et al., IEEE Transactions on Electron Devices, 2022).", "limits": "There is no silicon channel, gate metal or fixed charge, and the layer was put at the interface by hand. The potentials have no explicit long-range electrostatics. PET-MAD's energies favour large dipoles more than r²SCAN's do, so it probably exaggerates differences between layers. The slab's free faces can set its gap. The melt's height is fixed by an assumed volume for each oxide, which the added thickness mostly repeats.", "note": "This is one small glass. Its step scatters from glass to glass by 0.6 to 1.2 V, depending on the layer, so only the mean of many is a prediction. A state's shares are as the DFT code divides it among the atoms, and another division would give other shares.", "zero_of_the_shifts": "The blank only adds HfO₂ to HfO₂, which should shift nothing, yet its vacuum step lies 0.26 ± 0.05 V from that of the stack with no layer, for an unknown cause. So the zero of these shifts is unsure by about that much, and those from the blank were mostly more negative than the measured ones.", "threshold_shift_of_all_cells_V": {"mean": -1.014, "standard_error": 0.09, "cells": 125, "mean_from_the_stack_with_no_layer": -0.749}, "r2SCAN": {"vacuum_step_hafnia_less_silica_eV": -0.987, "slab_gap_eV": 4.236, "highest_filled_state_shares": {"O": 0.96, "Si": 0.0, "Hf": 0.04, "Y": 0.0, "Rb": 0.0}, "lowest_empty_state_shares": {"O": 0.43, "Si": 0.0, "Hf": 0.56, "Y": 0.0, "Rb": 0.0}, "threshold_shift_V": -0.606, "largest_force_left_eV_per_angstrom": 0.08, "dopants": {"Rb": {"effective_coordination_number": 6.86, "oxygen_bond_angstrom": 3.108, "share_of_its_oxygens_on_Si": 0.71, "share_of_its_oxygens_on_Hf": 0.41}, "Y": {"effective_coordination_number": 5.18, "oxygen_bond_angstrom": 2.251, "share_of_its_oxygens_on_Si": 0.44, "share_of_its_oxygens_on_Hf": 0.63}}, "Si_O_Si_bridges": 41, "oxygens_on_one_Si": 14, "O_O_bonds": 0}, "structure_from_the_learned_potentials": {"cell_angstrom": [10.5, 10.5, 29.0], "elements": "O O O Si O O Si O O Si Si Si O O Si Si O Si O Si O Si Si Si O O Si O Si O O O Si Si O O Si O O Si O O Si O O O O O O O O O O Si O Si Si O O Si O O O O O O O O Si O O O O O O O Hf Hf Hf Hf Hf Hf O Hf O Hf O O O O Hf O Hf O O O Hf O O Hf O O O O O O Hf Hf O O O O Hf Hf O O O O O O O O O O Hf O O O O O Hf Hf Hf Hf O Hf O Hf O O O O O Hf Y Rb O Y O O Rb O O Y O Y Y Y O O O O", "tags": "100100001000001110111101111100100010100001000010111100110001100001110101211222212111111212221122221122111111212121212111212221212211222212121221111111111111111111", "positions_angstrom": [[2.297, 9.532, 12.639], [1.394, 6.51, 7.328], [8.62, 4.161, 5.071], [9.734, 5.68, 10.265], [8.257, 10.079, 8.61], [5.277, 7.773, 5.543], [3.845, 8.242, 6.11], [9.301, 0.424, 6.509], [5.316, 8.223, 10.17], [4.896, 7.31, 8.821], [1.675, 0.043, 8.696], [8.517, 4.153, 8.199], [9.757, 8.275, 7.242], [2.667, 0.768, 7.659], [8.247, 10.182, 10.216], [7.007, 2.262, 10.877], [5.777, 2.366, 12.003], [6.628, 7.547, 6.396], [4.37, 5.962, 9.59], [2.13, 0.458, 11.926], [4.119, 2.052, 9.844], [7.656, 6.792, 16.652], [4.367, 3.67, 6.114], [6.283, 8.479, 11.503], [7.762, 8.803, 10.913], [8.902, 6.159, 11.624], [7.42, 5.816, 12.28], [9.736, 9.61, 16.846], [2.022, 5.938, 5.946], [6.277, 7.185, 7.963], [7.016, 0.657, 10.654], [3.202, 4.806, 5.979], [3.911, 0.792, 6.649], [8.727, 9.536, 7.16], [6.489, 2.818, 9.426], [3.847, 7.892, 7.714], [8.152, 9.818, 16.396], [3.892, 2.138, 5.691], [4.679, 3.568, 7.703], [0.535, 7.675, 8.049], [0.061, 2.708, 6.24], [6.213, 5.152, 11.361], [7.195, 4.681, 5.741], [7.486, 8.92, 6.329], [1.434, 8.998, 8.292], [0.747, 5.16, 5.229], [7.466, 8.352, 16.281], [3.81, 9.864, 5.868], [10.417, 6.977, 9.442], [9.616, 0.176, 10.793], [7.559, 0.385, 17.529], [3.463, 1.409, 12.272], [7.202, 4.192, 7.279], [10.064, 4.243, 5.89], [6.704, 7.275, 12.549], [4.603, 5.5, 11.172], [5.148, 2.332, 8.631], [7.341, 6.294, 5.68], [0.371, 0.977, 8.495], [4.237, 2.498, 11.393], [2.066, 0.238, 10.255], [2.702, 7.331, 5.356], [9.688, 4.899, 7.342], [8.979, 2.593, 8.315], [5.714, 4.137, 5.263], [0.232, 4.461, 10.503], [3.841, 4.061, 11.494], [8.409, 5.066, 9.482], [9.943, 1.676, 7.364], [4.018, 6.541, 12.246], [5.21, 1.019, 7.645], [5.57, 9.497, 12.571], [9.993, 0.878, 23.929], [6.349, 5.89, 16.274], [1.584, 7.588, 18.476], [1.244, 3.271, 21.913], [2.996, 4.688, 22.394], [1.243, 2.025, 23.501], [8.249, 7.27, 23.504], [7.856, 4.206, 15.49], [6.496, 4.689, 22.394], [0.001, 8.909, 18.703], [6.655, 5.592, 20.294], [8.059, 7.205, 20.17], [8.347, 2.821, 11.469], [3.252, 7.194, 17.299], [1.855, 0.524, 15.55], [8.255, 8.519, 21.922], [10.141, 10.2, 20.297], [1.245, 5.798, 22.114], [9.996, 9.934, 22.407], [1.247, 8.52, 21.921], [1.015, 1.3, 19.734], [9.542, 1.842, 19.181], [9.999, 8.566, 23.884], [2.995, 8.568, 23.877], [8.245, 2.023, 23.499], [2.993, 3.321, 23.869], [1.248, 10.498, 18.273], [3.411, 0.456, 16.68], [9.994, 3.319, 23.874], [4.744, 0.55, 22.11], [3.918, 5.263, 17.45], [4.768, 0.636, 18.592], [6.408, 9.735, 20.317], [9.422, 3.085, 16.074], [2.839, 3.72, 18.366], [1.141, 5.975, 19.835], [4.747, 5.802, 22.106], [1.2, 5.03, 18.088], [6.492, 3.319, 23.865], [3.063, 9.979, 20.357], [2.993, 9.936, 22.403], [4.809, 1.911, 20.217], [3.0, 6.125, 23.922], [2.811, 4.93, 20.216], [8.247, 0.546, 22.115], [2.821, 2.226, 19.886], [4.856, 7.257, 18.767], [3.715, 2.456, 16.938], [2.994, 0.88, 23.925], [8.433, 8.91, 19.032], [1.242, 0.548, 22.116], [4.742, 3.276, 21.911], [6.494, 9.937, 22.403], [10.088, 4.743, 20.242], [6.496, 6.126, 23.922], [7.318, 3.93, 17.634], [8.25, 3.271, 21.913], [8.247, 5.799, 22.11], [8.104, 0.414, 19.588], [4.606, 9.206, 19.452], [4.743, 2.026, 23.495], [4.748, 7.272, 23.501], [9.995, 6.124, 23.927], [9.996, 4.686, 22.399], [7.662, 6.594, 18.282], [1.246, 7.271, 23.505], [6.765, 1.846, 19.841], [6.498, 8.568, 23.874], [4.961, 3.527, 19.004], [4.746, 8.524, 21.918], [6.492, 0.879, 23.923], [5.848, 5.355, 18.441], [3.807, 8.291, 13.472], [9.932, 8.841, 12.953], [0.921, 1.401, 12.366], [9.66, 3.892, 18.219], [1.105, 2.541, 18.026], [3.698, 9.136, 17.577], [4.224, 4.604, 14.646], [6.513, 2.701, 15.213], [7.614, 4.997, 13.652], [6.269, 0.828, 13.929], [8.087, 0.045, 14.958], [6.05, 2.12, 17.325], [0.14, 1.211, 16.446], [10.316, 2.291, 10.8], [8.922, 5.951, 16.132], [10.028, 7.299, 20.014], [4.924, 0.282, 15.444], [3.26, 7.382, 15.372]]}, "structure_after_r2SCAN": {"cell_angstrom": [10.5, 10.5, 29.0], "elements": "O O O Si O O Si O O Si Si Si O O Si Si O Si O Si O Si Si Si O O Si O Si O O O Si Si O O Si O O Si O O Si O O O O O O O O O O Si O Si Si O O Si O O O O O O O O Si O O O O O O O Hf Hf Hf Hf Hf Hf O Hf O Hf O O O O Hf O Hf O O O Hf O O Hf O O O O O O Hf Hf O O O O Hf Hf O O O O O O O O O O Hf O O O O O Hf Hf Hf Hf O Hf O Hf O O O O O Hf Y Rb O Y O O Rb O O Y O Y Y Y O O O O", "tags": "100100001000001110111101111100100010100001000010111100110001100001110101211222212111111212221122221122111111212121212111212221212211222212121221111111111111111111", "positions_angstrom": [[2.224, 9.599, 12.576], [1.394, 6.51, 7.328], [8.62, 4.161, 5.071], [9.724, 5.704, 10.251], [8.257, 10.079, 8.61], [5.277, 7.773, 5.543], [3.845, 8.242, 6.11], [9.301, 0.424, 6.509], [5.309, 8.216, 10.124], [4.896, 7.31, 8.821], [1.675, 0.043, 8.696], [8.517, 4.153, 8.199], [9.757, 8.275, 7.242], [2.667, 0.768, 7.659], [8.24, 10.182, 10.229], [7.031, 2.28, 10.828], [5.769, 2.477, 11.886], [6.628, 7.547, 6.396], [4.234, 5.995, 9.517], [2.149, 0.523, 11.877], [4.078, 2.089, 9.804], [6.739, 6.731, 16.204], [4.367, 3.67, 6.114], [6.23, 8.453, 11.471], [7.719, 8.818, 10.918], [8.849, 6.183, 11.576], [7.322, 5.818, 12.105], [8.879, 9.375, 16.414], [2.022, 5.938, 5.946], [6.277, 7.185, 7.963], [7.01, 0.671, 10.669], [3.202, 4.806, 5.979], [3.911, 0.792, 6.649], [8.727, 9.536, 7.16], [6.508, 2.795, 9.372], [3.847, 7.892, 7.714], [7.326, 9.697, 15.97], [3.892, 2.138, 5.691], [4.679, 3.568, 7.703], [0.535, 7.675, 8.049], [0.061, 2.708, 6.24], [6.13, 5.273, 11.103], [7.195, 4.681, 5.741], [7.486, 8.92, 6.329], [1.434, 8.998, 8.292], [0.747, 5.16, 5.229], [6.538, 8.289, 15.754], [3.81, 9.864, 5.868], [10.413, 6.994, 9.437], [9.61, 0.192, 10.808], [6.712, 0.265, 17.086], [3.558, 1.419, 12.235], [7.202, 4.192, 7.279], [10.064, 4.243, 5.89], [6.662, 7.259, 12.512], [4.508, 5.569, 11.088], [5.148, 2.332, 8.631], [7.341, 6.294, 5.68], [0.371, 0.977, 8.495], [4.227, 2.581, 11.322], [2.102, 0.269, 10.229], [2.702, 7.331, 5.356], [9.688, 4.899, 7.342], [8.979, 2.593, 8.315], [5.714, 4.137, 5.263], [0.238, 4.503, 10.506], [3.765, 4.112, 11.434], [8.409, 5.078, 9.465], [9.943, 1.676, 7.364], [3.937, 6.586, 12.178], [5.21, 1.019, 7.645], [5.391, 9.432, 12.441], [9.079, 0.761, 23.452], [5.488, 5.79, 15.744], [0.69, 7.452, 18.064], [0.33, 3.154, 21.436], [2.082, 4.572, 21.918], [0.33, 1.909, 23.024], [7.336, 7.154, 23.027], [7.059, 4.116, 15.147], [5.582, 4.573, 21.917], [-0.896, 8.749, 18.262], [5.73, 5.486, 19.837], [7.125, 7.102, 19.709], [8.372, 2.871, 11.361], [2.332, 7.044, 16.879], [0.963, 0.391, 15.115], [7.341, 8.403, 21.445], [9.255, 10.047, 19.848], [0.331, 5.682, 21.637], [9.082, 9.818, 21.93], [0.333, 8.404, 21.444], [0.175, 1.107, 19.272], [8.68, 1.678, 18.73], [9.086, 8.45, 23.407], [2.081, 8.452, 23.4], [7.331, 1.907, 23.022], [2.079, 3.204, 23.393], [0.337, 10.328, 17.806], [2.586, 0.311, 16.157], [9.08, 3.203, 23.398], [3.83, 0.434, 21.634], [3.026, 5.117, 16.98], [3.865, 0.507, 18.105], [5.479, 9.63, 19.842], [8.575, 2.959, 15.709], [1.956, 3.57, 17.903], [0.24, 5.834, 19.374], [3.833, 5.686, 21.629], [0.314, 4.888, 17.634], [5.579, 3.203, 23.388], [2.13, 9.891, 19.87], [2.079, 9.82, 21.926], [3.916, 1.771, 19.762], [2.086, 6.009, 23.446], [1.92, 4.802, 19.745], [7.333, 0.43, 21.638], [1.949, 2.093, 19.429], [3.893, 7.13, 18.324], [2.874, 2.303, 16.456], [2.081, 0.764, 23.449], [7.53, 8.806, 18.586], [0.329, 0.432, 21.639], [3.828, 3.16, 21.434], [5.581, 9.821, 21.926], [9.194, 4.608, 19.797], [5.583, 6.01, 23.445], [6.457, 3.877, 17.277], [7.337, 3.154, 21.436], [7.334, 5.683, 21.634], [7.223, 0.285, 19.143], [3.678, 9.094, 18.966], [3.83, 1.909, 23.018], [3.834, 7.156, 23.024], [9.082, 6.008, 23.45], [9.083, 4.569, 21.922], [6.582, 6.62, 17.828], [0.333, 7.155, 23.028], [5.868, 1.722, 19.323], [5.584, 8.452, 23.398], [4.064, 3.4, 18.561], [3.832, 8.408, 21.442], [5.579, 0.763, 23.446], [4.933, 5.248, 17.987], [3.634, 8.298, 13.499], [9.953, 8.796, 13.026], [1.056, 1.616, 12.257], [8.793, 3.725, 17.827], [0.239, 2.382, 17.584], [2.785, 9.004, 17.099], [2.882, 4.4, 14.179], [5.681, 2.648, 14.88], [7.375, 4.815, 13.34], [5.618, 0.81, 13.615], [7.457, 0.052, 14.615], [5.207, 2.047, 16.962], [-0.769, 1.048, 16.031], [10.326, 2.33, 10.714], [8.067, 5.897, 15.871], [9.082, 7.124, 19.524], [4.096, -0.049, 14.919], [2.418, 7.246, 14.962]]}, "run_times": ["melt and quench of 2 cells with the learned potential PET-MAD, 64 runs (162 atoms): 2,376 to 4,956 s each on 4 vCPUs (AMD EPYC, Intel Xeon).", "r²SCAN relaxation, 126 runs (162 atoms): 130 to 880 s each on 16 vCPUs (AMD EPYC, Intel Xeon).", "HSE06 single point, 4 runs (162 atoms): 788 to 1,684 s each on 16 vCPUs (Intel Xeon)."]}